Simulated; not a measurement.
{"formula": "Li2EuHfF8", "space_group": "I-4", "property": "effective masses", "method": {"name": "r²SCAN without spin–orbit coupling or phonons, as the bare bands' conductivity masses, averaged over each edge's carriers at 300 K", "program": "The DFT code and BoltzTraP2 26.3.1"}, "notes": ["A carrier's mass is the harmonic mean over directions.", "The distance to the next band is the least at one k-point, among the states within 0.1 eV of the edge.", "A density-of-states mass is that of one band with both spins which would hold as many carriers.", "Spin–orbit coupling on its heavy atoms can change the masses markedly.", "The moments are held in their order, which a real crystal may have lost at 300 K. Another order, even of nearly the same energy, can halve or double a heavy mass.", "Values are capped at 50 mₑ. A heavier mass is only rough, and the interpolation's noise can make it far too light.", "r²SCAN puts europium's filled 4f states too high, so the holes here may be theirs where a real crystal's aren't.", "Coordinates of k are in the reciprocal axes of the conventional cell.", "The remaining notes are on the crystal's structure and ground state.", "r²SCAN can make the volume of a compound of divalent Eu 5% too small.", "r²SCAN puts europium's filled 4f states too high, so the real gap may be much wider than r²SCAN's.", "With spin–orbit coupling a gap in r²SCAN is usually too narrow, so it needn't be nearer the real one than the gap without.", "r²SCAN can choose the wrong magnetic order, or give one to a crystal that really has none."], "caution": "Some of these results are doubtful; see the notes after them.", "structure": {"cell": {"a": 5.159, "c": 10.949}, "sites": [["Li", "2a", 0, 0, 0], ["Li", "2c", 0, 0.5, 0.25], ["Eu", "2b", 0, 0, 0.5], ["Hf", "2d", 0, 0.5, 0.75], ["F", "8g", 0.1292, 0.2849, 0.9078], ["F", "8g", 0.1852, 0.7886, 0.3129]], "relaxed_in": "r²SCAN", "starting_structure": "a calculated one, made by putting other elements into a structure from the Materials Project or the Crystallography Open Database and relaxing it with the learned potential PET-OMat"}, "values": {"electron_mass_mₑ": 42, "electron_masses_by_direction_mₑ": {"in the ab plane": 28, "along c": "over 50"}, "electron_density_of_states_mass_mₑ": 24, "effective_density_of_conduction_states_at_300_K_per_cm3": 3e+21, "conduction_bottom_at": "zone-boundary point k = (0.5, 0.5, 0)", "distance_to_the_next_conduction_band_of_its_spin_eV": 0.47, "distance_to_the_conduction_bottom_of_the_other_spin_eV": 0.0, "hole_mass_mₑ": "over 50", "hole_masses_by_direction_mₑ": {"in the ab plane": "over 50", "along c": "over 50"}, "hole_density_of_states_mass_mₑ": "over 50", "valence_top_at": "zone-boundary point k = (0, 0, 1)", "distance_to_the_next_valence_band_of_its_spin_eV": 0.02, "distance_to_the_valence_top_of_the_other_spin_eV": "over 3"}, "ground_state": {"method": "r²SCAN", "program": "dft", "energy_above_hull_meV_per_atom": 2, "magnetic_order": "ferromagnetic", "kind_of_order_is_decided_in_this_method": false}, "notes_on_the_results": {"notes": ["Electrons, whose edge lies at the zone-boundary point k = (0.5, 0.5, 0): 28.2 mₑ in the ab plane and 7800 along c, with a harmonic mean of 42.2. Their density-of-states mass, that of one band with both spins which would hold as many carriers as all their valleys do, is 24.4 mₑ. At the edge's own wavevector, the next band of its spin lies 1.01 eV higher. Among the states within 0.1 eV of the edge, that vertical distance falls to about 0.47 eV. The other spin's edge lies at about the same level.", "The valence band comes within 0.02 eV of its top at the zone-boundary point k = (0.5, 0.5, 0) too.", "Holes, whose edge lies at the zone-boundary point k = (0, 0, 1): 3400 mₑ in the ab plane and 4900 along c, with a harmonic mean of 3800. Their band comes within 0.02 eV of that edge at the zone-boundary point k = (0.5, 0.5, 0), where the gap counts as direct. Their density-of-states mass, that of one band with both spins which would hold as many carriers as all their valleys do, is 61 mₑ. At the edge's own wavevector, the next band of its spin lies 0.03 eV lower. Among the states within 0.1 eV of the edge, that vertical distance falls to about 0.02 eV. The other spin's edge lies about 6.97 eV lower.", "The gap of these bands, 0.87 eV, is well under HSE06's, 3.20, so their edges may be other states than the real ones, or have other shapes.", "The remaining notes are on the crystal's structure and ground state.", "The magnetic order is undecided, since the lowest states are too close to rank with confidence."], "on_the_method": {"known_error": "We have no test on magnets or on bands as narrow as its electrons' and holes', whose masses depend strongly on the functional, and whose real carriers often hop as small polarons."}}, "run_times": {"this_property": ["r²SCAN single point with band energies, 4 runs (12 atoms, 256 k-points, spin-polarised): from 10 s (bands at 40 k-points) to 65 s (bands at 320 k-points) on 16 vCPUs, summing to 2.4 min.", "BoltzTraP2, band interpolation and Boltzmann transport (12 atoms, 9 bands, 67 irreducible k-points): 9 s on 4 vCPUs (Intel Xeon).", "Together these used 38 vCPU-minutes."]}}